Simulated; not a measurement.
{"formula": "KFeNbTe3", "space_group": "P2_1/m", "property": "band gap", "method": {"name": "HSE06, without phonons or spin–orbit coupling", "program": "dft", "known_error": "In our tests on 44 magnetic insulators of 3d metals, HSE06 missed the measured gap, mostly an edge of absorption, by 0.7 eV on average, and was usually too wide."}, "notes": ["The least direct gap is taken within one spin.", "Spin–orbit coupling, which is left out, may narrow or close this gap.", "In our tests on 257 tellurides, it took 0.2 eV off the gap in the median, and up to 0.6.", "HSE06's band edges were sought on its k-mesh, at points where the ground state's bands lie at or near their edges, and where its own levels pointed to a narrower gap. So a place that symmetry doesn't fix is usually taken from those bands, and is only rough.", "HSE06 can open a false gap in a magnetic chalcogenide, pnictide or intermetallic compound of V, Cr, Fe, Co or Ni that is really a metal, or make a real gap far too wide: in one of our tests three times the measured one.", "HSE06 with spin–orbit coupling isn't set up here for magnets.", "Coordinates of k are in the reciprocal axes of the conventional cell.", "The remaining notes are on the crystal's structure and ground state.", "r²SCAN+rVV10 can give a metal moments that are too large, or that the real one lacks, and can choose the wrong order.", "r²SCAN puts the magnetic metals Cr, Fe and Co too low in energy beside many of their compounds, so this crystal's energy above the hull may be too high."], "caution": "The crystal's structure or ground state is in some doubt; see the notes after the results.", "values": {"band_gap_eV": 0.23, "gap_type": "indirect", "valence_top_at": "Γ", "conduction_bottom_at": "near k = (0.03, 0, −0.4)", "least_direct_gap_eV": 0.26, "least_direct_gap_at": "near k = (0.04, 0, −0.27)", "band_gap_with_spin_orbit_eV": null}, "structure": {"cell": {"a": 8.946, "b": 3.898, "c": 10.396, "beta": 113.88}, "sites": [["K", "2e", -0.0041, 0.25, 0.22], ["Fe", "2e", 0.4808, 0.25, 0.9005], ["Nb", "2e", 0.5292, 0.25, 0.3131], ["Te", "2e", 0.2342, 0.25, 0.653], ["Te", "2e", 0.2934, 0.25, 0.0433], ["Te", "2e", 0.6667, 0.25, 0.6208]], "relaxed_in": "r²SCAN+rVV10", "starting_structure": "a calculated one from the Open Quantum Materials Database"}, "ground_state": {"method": "r²SCAN+rVV10", "program": "dft", "energy_above_hull_meV_per_atom": 15, "band_gap_eV": 0.0, "band_gap_with_spin_orbit_eV": 0.0, "magnetic_order": "ferrimagnetic", "kind_of_order_is_decided_in_this_method": false}, "notes_on_the_results": {"notes": ["At their nearest, the two edges' k-points lie 0.26 Å⁻¹ apart.", "Both edges belong to the majority spin.", "The remaining notes are on the crystal's structure and ground state.", "The magnetic order is undecided, since the lowest states are too close to rank with confidence.", "The ground state's bands, in r²SCAN+rVV10, touch or overlap only slightly, and that functional can close a real gap."]}, "run_times": {"this_property": ["HSE06 single point with band energies, 4 runs (12 atoms, 48 k-points, spin-polarised): from 2.5 min (bands at 8 k-points) to 5.0 min (bands at 11 k-points) on 16 vCPUs (Intel Xeon), summing to 14 min.", "HSE06 single point with band energies (12 atoms, 48 k-points, bands at 8 k-points, spin-polarised): 84 s on 32 vCPUs (Intel Xeon).", "PBEsol+U single point, 4 runs (12 atoms, 12 k-points, spin-polarised): 12 to 31 s each on 4 vCPUs (Intel Xeon), summing to 91 s.", "PBEsol+U search for the lowest filling of the orbitals (12 atoms, 12 k-points, spin-polarised, light settings): 4.0 min on 4 vCPUs (Intel Xeon).", "Together these used 4.9 vCPU-hours."]}}